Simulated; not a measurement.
{"formula": "CsTiVF6", "space_group": "Imma", "property": "Bader charges", "method": {"name": "r²SCAN+U (U = 1.4 eV on Ti and 1 eV on V), with Bader's analysis of the density", "program": "our DFT code", "known_error": "In our tests on over 100 crystals, our DFT code's and VASP's mean charges of an element differed by 0.01 e in the median, and by about 0.3 e at most, in perchlorates, where our DFT code's match a calculation with all the electrons."}, "notes": ["A Bader charge is not an oxidation state: in a salt it's usually smaller, and in an alloy it also counts how the atoms share the space.", "Our own script averages the atoms' charges, and gives any maximum of the density on a bond between two like atoms of a non-metal or metalloid to those atoms.", "The remaining notes are on the crystal's structure and ground state.", "In our tests on five chlorides and bromides, the gap in r²SCAN with a U was up to 1.5 eV too narrow. We have tested no fluoride, whose gap may be several eV too narrow.", "r²SCAN+U can choose the wrong magnetic order, or give one to a crystal that really has none."], "values": {"mean_charges_e": {"Cs": 0.95, "Ti": 2.19, "V": 1.65, "F": -0.8}, "mean_basin_volumes_Å3": {"Cs": 39.0, "Ti": 8.1, "V": 10.2, "F": 15.2}}, "structure": {"cell": {"a": 7.531, "b": 7.512, "c": 10.497}, "sites": [["Cs", "4e", 0, 0.25, 0.6194], ["Ti", "4a", 0, 0, 0], ["V", "4c", 0.25, 0.25, 0.25], ["F", "4e", 0, 0.25, 0.3281], ["F", "4e", 0, 0.25, 0.9304], ["F", "16j", 0.1906, 0.0474, 0.1223]], "relaxed_in": "r²SCAN+U (U = 1.4 eV on Ti and 1 eV on V)", "starting_structure": "a calculated one from the Alexandria database"}, "ground_state": {"method": "r²SCAN+U", "program": "our DFT code", "energy_above_hull_meV_per_atom": 0, "magnetic_order": "ferromagnetic"}, "run_times": {"this_property": ["Our DFT code, r²SCAN+U single point with Bader charges (18 atoms, 192 k-points, spin-polarised): 28 s on 16 vCPUs (Intel Xeon)."]}}